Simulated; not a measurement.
{"step": "AlCl2I* → AlClI* + Cl*", "face": "RhAl(110)", "about": "Part of a network of reactions for the thermal atomic layer deposition of RhAl on itself. The slab was cut from the crystal at rev-vdW-DF2's lattice (a = 2.990 Å), and is 6.4 Å thick, with its lowest 50% of atoms held and Al and Rh outermost. In rev-vdW-DF2 it had the lowest surface energy of 8 endings of 5 low-index faces that aren't polar, each in its smallest cell, at chemical potentials midway between those of the film's equilibria with its two neighbouring solids. In rev-vdW-DF2's tests of this slab with Cl, CO and an adatom, a finer k-mesh than the energies' moved an energy of adsorption by up to 0.04 eV (2.3%), a wider cell (where the site was the same) by 0.009 eV (0.5%), and more held layers by 0.06 eV (3.7%), where the percentages are of those energies' mean size.", "method": "Plane-wave PAW DFT in our DFT code. rev-vdW-DF2 made the structures and vibrations, from starts that learned potentials proposed, and r²SCAN+rVV10, optB88-vdW and RPBE are single points on those structures. optB88-vdW is close kin to rev-vdW-DF2, so their agreement shows little, and RPBE has no dispersion, so it binds large fragments too weakly. A star marks what is adsorbed. Each fragment is alone in its cell on a clean face, where a film that grows is crowded and rough. Energies are electronic, with no zero-point energy unless they say so. The slab is Al32Rh32, with its lowest 32 atoms held, in a cell of 1.01 nm² by 25 Å, with a dipole correction. Its k-mesh is 2×2 shifted for structures and 3×3 for energies, which are extrapolated from a Gaussian smearing of 0.2 eV. Each energy had a search for lower electronic states. rev-vdW-DF2's also tested for a magnet, and the other methods have spin only where it found one. Wavenumbers are with the slab held still, so by the reduced mass the stretch of a bond to one of its atoms is too low, by up to about half where that atom is much the lighter. Reactants and products are each at their lowest found, and apart, from runs that aren't among those timed here. Free molecules and solids were relaxed in rev-vdW-DF2 too, in cells and meshes of their own, and each method has one cutoff for them and the slab. Atoms count as bonded within 1.22 times the sum of their covalent radii plus 0.1 Å, and hollows of different stacking aren't told apart.", "search": "The learned potential PET-MAD began 18 scans and 40 guesses with the bonds half made, and refined the lowest, which it also tried at 24 other places. Another learned potential climbed from 32 copies of the lowest tops. DFT tried 2 of the lowest paths, and a lower one may exist. Moves between sites and conformers are taken to be faster than the step. One calculator jumped between all these structures, which is the likely cause of any warning on its trajectory's energy.", "known_errors": ["Against 15 barriers of small molecules on Ru, Rh, Ir and NiAl, derived from measurements (three are those of functionals that match molecular beams, one of them RPBE), the mean absolute error was 0.41 eV (46% of the mean size) in rev-vdW-DF2, 0.50 (55%) in r²SCAN+rVV10, 0.35 (39%) in optB88-vdW and 0.16 (18%) in RPBE. On average rev-vdW-DF2 put the 7 from the gas 0.56 eV (77%) too low, the 5 splittings on the surface 0.29 eV (31%) too low and the 3 recombinations 0.28 eV (22%) too high. In rev-vdW-DF2, 29 differences between them of over 0.2 eV (0.87 on average) were 58% off, and 86% had the right sign. So rev-vdW-DF2 missed our pass mark (0.2 eV and 25%, with differences under 50% off and 85% right in sign). RPBE met it. Trends between faces are barely tested. No measured case had a halogen, a precursor or a large ligand, or was on Mo or a silicide.", "In all 26 whole reactions that were checked against tabulated enthalpies (of metal halides, carbonyls and RuO₄), all four methods put the way from the gaseous precursor to the film too far uphill, by a mean 1.6 to 1.9 eV a molecule (47% to 57% of the mean size). Their spread doesn't show this error, and how it's shared among the steps is unknown.", "A random 162 steps were searched again on PET-MAD alone, about three times as hard and from another seed. In rev-vdW-DF2 its top was over 0.1 eV lower (about 14% of a typical barrier) in 24, and that much higher in 11. Only 10 of the lower ones were converged saddles that lead to the products, and those were at most 0.5 eV lower.", "As a test of the program alone, VASP made r²SCAN+rVV10 single points on the same structures for 1099 steps of smaller fragments without spin. Its barriers differed from our DFT code's by a mean 0.004 eV (0.6% of their mean size), and by at most 0.03."], "outcome": "The top is a saddle that was converged on DFT's forces, with a negative curvature along its mode. DFT relaxations from its two sides gave the structures before and after it. Those could stop at 0.05 eV/Å, so either may be a shelf and no true minimum.", "top_above_the_reactants_eV": {"rev-vdW-DF2": 0.02, "r²SCAN+rVV10": 0.0, "optB88-vdW": 0.04, "RPBE": 0.06, "range": "0.06 eV, of values near zero (0.04 eV without RPBE)"}, "top_above_the_free_molecule_eV": {"rev-vdW-DF2": -2.38, "r²SCAN+rVV10": -2.67, "optB88-vdW": -2.33, "RPBE": -1.21, "range": "1.46 eV, 68% of their mean size (0.34 eV without RPBE)", "signs": "agree"}, "reaction_energy_eV": {"rev-vdW-DF2": 0.03, "r²SCAN+rVV10": -0.01, "optB88-vdW": 0.06, "RPBE": 0.02, "range": "0.07 eV, of values near zero (0.07 eV without RPBE)", "signs": "too near zero to tell"}, "rates": {"about": "By transition-state theory, at kT/h over the highest in free energy of the top and the two sides, with no tunnelling, diffusion or count of equivalent paths. Where two fragments meet, a constant is per site, and is to be multiplied by both coverages. The adsorbate's atoms vibrate harmonically on a rigid slab, with imaginary modes and those under 50 cm⁻¹ raised to that, which understates the entropy of what is loosely bound.", "°C": [200, 300, 400], "forward": {"rev-vdW-DF2_zero_point_change_to_the_top_eV": 0.0, "rev-vdW-DF2_prefactor_over_the_top_at_300_°C_per_s": "2.2e+12", "log10_rate_constant_per_s": {"rev-vdW-DF2": [12.1, 12.2, 12.2], "r²SCAN+rVV10": [12.4, 12.4, 12.4], "optB88-vdW": [11.9, 12.0, 12.1], "RPBE": [11.8, 11.9, 11.9], "range": [0.6, 0.5, 0.5], "range_without_RPBE": [0.5, 0.4, 0.3]}}, "backward": {"rev-vdW-DF2_zero_point_change_to_the_top_eV": -0.01, "rev-vdW-DF2_prefactor_over_the_top_at_300_°C_per_s": "2.4e+12", "log10_rate_constant_per_s": {"rev-vdW-DF2": [12.5, 12.5, 12.5], "r²SCAN+rVV10": [12.4, 12.4, 12.4], "optB88-vdW": [12.6, 12.6, 12.6], "RPBE": [12.0, 12.1, 12.1], "range": [0.6, 0.5, 0.5], "range_without_RPBE": [0.2, 0.2, 0.2]}}, "from_the_gas": {"about": "Of an ideal gas that is trapped at every collision, and then either leaves or takes this step, on 15 sites a nm².", "collisions_per_site_and_s_at_10_Pa": [5400.0, 4900.0, 4500.0], "log10_chance_per_collision": {"rev-vdW-DF2": [0.0, 0.0, 0.0], "r²SCAN+rVV10": [0.0, 0.0, 0.0], "optB88-vdW": [0.0, 0.0, 0.0], "RPBE": [0.0, 0.0, 0.0], "range": [0.0, 0.0, 0.0], "range_without_RPBE": [0.0, 0.0, 0.0]}}}, "in_rev-vdW-DF2": {"apart": {"AlCl2I*": "Al to 1 Al and 1 Rh; Cl to 1 Al and 1 Rh; I to 1 Rh", "AlClI*": "Al to 1 Rh; I to 1 Rh", "Cl*": "Cl to 1 Al and 2 Rh"}, "along_the_path": {"before": {"eV_against_the_top_on_the_structures_mesh": -0.04, "parting_Al1–Cl2_Å": 2.47, "bonded": "Al to 1 Al and 1 Rh; Cl to 1 Al and 1 Rh; I to 1 Rh"}, "top": {"eV_against_the_top_on_the_structures_mesh": 0.0, "parting_Al1–Cl2_Å": 3.23, "bonded": "Al to 1 Al and 1 Rh; Cl to 1 Al and 1 Rh; I to 1 Rh"}, "after": {"eV_against_the_top_on_the_structures_mesh": 0.0, "parting_Al1–Cl2_Å": 3.38, "bonded": "Al to 1 Al and 1 Rh; Cl to 1 Al and 2 Rh; I to 1 Rh"}}, "at_the_top": {"bonds_to_the_slab_Å": {"Al1–Rh(s)": [2.35], "Al1–Al(s)": [3.11], "Cl2–Al(s)": [2.35], "Cl2–Rh(s)": [2.58], "I4–Rh(s)": [2.8]}, "own_bonds_Å": {"Al1–Cl3": 2.11, "Al1–I4": 2.68}, "bader_charge_e": -0.05, "bader_charges_e": {"Al1": 1.92, "Cl2": -0.68, "Cl3": -0.8, "I4": -0.48}, "work_function_eV": {"clean": 5.05, "with_it": 5.29}, "d_band_centre_of_the_bonded_atoms_when_clean_eV": -1.61, "largest_move_of_a_slab_atom_Å": 0.1, "wavenumbers_cm-1": "24 29 32 40 77 95 113 134 159 221 273 533", "structure_Å": "Al1 0.00 0.00 2.16; Cl2 3.00 -1.18 1.93; Cl3 -0.47 -0.90 4.01; I4 1.30 2.29 2.70; Al(s) 2.17 -0.24 -0.06; Rh(s) -0.38 -0.25 -0.14; Rh(s) 3.16 -2.70 -0.16; Rh(s) 1.36 2.21 -0.09"}}, "notes": ["No barrier was sought between the gas and its adsorbed state."], "doubts": ["Some of these results are doubtful; see the notes after them."], "notes_on_the_results": {"doubts": ["AlCl2I* has a pose 0.44 eV lower in rev-vdW-DF2 that counts as broken, though its Al–I distance is only 3.53 Å, so its energy depends on where a bond is taken to end.", "AlClI* has a pose 0.38 eV lower in rev-vdW-DF2 that counts as broken, though its Al–I distance is only 3.52 Å, so its energy depends on where a bond is taken to end.", "On a rigid slab the saddle has no imaginary mode, so its lowest one is left out of the rates."]}, "run_times": ["a search for a fragment's poses with the learned potential PET-MAD (68 atoms): 392 s on 16 vCPUs (Intel Xeon).", "a search for a step's saddles with the learned potential PET-MAD (68 atoms): 363 s on 16 vCPUs (AMD EPYC).", "rev-vdW-DF2 search for a saddle and its ends in our DFT code, with the learned potential PET-MAD choosing the steps (68 atoms): 218 s on 16 vCPUs (AMD EPYC).", "rev-vdW-DF2 relaxation of a slab in our DFT code (64 atoms): 21 s on 16 vCPUs (AMD EPYC).", "rev-vdW-DF2 single point on a slab in our DFT code, with a search for lower electronic states, 3 runs (64 to 68 atoms): 12 to 158 s each on 16 vCPUs (AMD EPYC).", "r²SCAN+rVV10 single point on a slab in our DFT code, with a search for lower electronic states, 2 runs (64 to 68 atoms): 72 to 211 s each on 16 vCPUs (AMD EPYC, Intel Xeon).", "optB88-vdW single point on a slab in our DFT code, with a search for lower electronic states, 2 runs (64 to 68 atoms): 21 to 117 s each on 16 vCPUs (AMD EPYC, Intel Xeon).", "RPBE single point on a slab in our DFT code, with a search for lower electronic states, 2 runs (64 to 68 atoms): 18 to 50 s each on 16 vCPUs (AMD EPYC, Intel Xeon).", "searches for saddles and their ends with a learned potential, and not DFT (68 atoms): 16 s on one shared H100.", "rev-vdW-DF2 force constants of an adsorbate by finite differences in our DFT code (68 atoms): 399 s on 16 vCPUs (Intel Xeon)."]}